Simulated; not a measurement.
{"formula": "Sr2Fe2O5", "space_group": "Fmmm", "property": "magnetic ordering temperature, exchange couplings and magnons", "method": {"name": "r²SCAN linear response, with a classical Monte Carlo", "program": "The DFT code and UppASD 6.0.2"}, "notes": ["The spins are turned slightly, with all the electrons free to relax, and the energy is mapped on E = −Σ J e·e over pairs of unit vectors, so a positive J favours parallel spins.", "The magnons are from linear spin-wave theory without anisotropy.", "The response leaves out the U with which the crystal was relaxed.", "The Curie–Weiss temperature is much rougher than an ordering temperature, and can have the wrong sign where couplings compete.", "A coupling's neighbours are the number of such pairs that an atom of its first site has, on average.", "With the same couplings, quantum spins S would have mean-field and Curie–Weiss temperatures (S + 1)/S times as large as these classical ones.", "An element's sites are numbered as they come in the structure.", "The remaining notes are on the crystal's structure and ground state.", "In our tests on oxides, the gap in r²SCAN with a U missed measured ones by 0.5 eV on average, and was about as often too wide as too narrow.", "r²SCAN+U can choose the wrong magnetic order, or give one to a crystal that really has none."], "structure": {"cell": {"a": 7.83, "b": 8.007, "c": 15.724}, "sites": [["Sr", "16m", 0, 0.2345, 0.143], ["Fe", "8d", 0.25, 0, 0.25], ["Fe", "8g", 0.3198, 0, 0], ["O", "8f", 0.25, 0.25, 0.25], ["O", "8h", 0, 0.3341, 0], ["O", "8i", 0, 0, 0.2581], ["O", "16n", 0.2274, 0, 0.1095]], "relaxed_in": "r²SCAN+U (U = 2.5 eV on Fe)", "starting_structure": "a calculated one from the Materials Project"}, "values": {"neel_temperature_K": 531, "mean_field_temperature_K": 808, "curie_weiss_temperature_K": -707, "model_keeps_the_order": true, "magnon_bandwidth_meV": 107, "fastest_magnon_speed_km_per_s": 28, "slowest_magnon_speed_km_per_s": 22, "mean_spins_with_what_they_induce_μB": {"Fe1": 4.71, "Fe2": 4.83}, "chief_couplings": [{"pair": "Fe2–Fe2", "distance_Å": 2.82, "neighbours": 1, "spins": "opposed", "J_meV": -56.4}, {"pair": "Fe2–Fe2", "distance_Å": 4.15, "neighbours": 2, "spins": "opposed", "J_meV": 0.7}, {"pair": "Fe1–Fe1", "distance_Å": 3.91, "neighbours": 2, "spins": "opposed", "J_meV": -42.9}, {"pair": "Fe1–Fe1", "distance_Å": 4.0, "neighbours": 2, "spins": "opposed", "J_meV": -40.2}, {"pair": "Fe1–Fe2", "distance_Å": 3.97, "neighbours": 2, "spins": "opposed", "J_meV": -36.2}]}, "measured": ["Measured on Sr2Fe2O5 (brownmillerite, Ima2): Néel temperature 700 K (approximate).", "Measured on Sr2Fe2O5 (Ima2): Néel temperature 700 K."], "ground_state": {"method": "r²SCAN+U", "program": "dft", "energy_above_hull_meV_per_atom": 27, "magnetic_order": "antiferromagnetic"}, "notes_on_the_results": {"notes": ["In this calculation it is an insulator. The moment on O4 (0.16 μB) counts as induced, and not as a spin. Induced moments are by Hirshfeld's partitioning.", "All of one atom's couplings add up to: Fe1 +247, Fe2 +126 meV. In such a sum each counts as positive where it favours this order. The model fades them out between 7 and 14 Å, and each sum is of the faded ones, though the chief couplings are given whole. In the model, parallel spins lie 185 meV per spin above this order, with the structure held.", "In the model this order is stable against every small turn, so no spiral, canting or other order lies lower.", "The response is on a k-mesh of 36 points, with a smearing of 0.05 eV.", "For Cr, Mn, Fe and Ni, r²SCAN's couplings are usually too strong (judging by Alaei et al., arXiv:2504.15764). Classical spins order too low, which partly hides that in the temperature.", "The remaining notes are on the crystal's structure and ground state.", "The crystal's relaxation began in space group C2/m with 18 atoms in the primitive cell, and ended within 0.03 Å of the higher symmetry of space group Fmmm.", "The crystal lies 27 meV per atom above another structure of this formula, one from the Materials Project in space group Pbcm."]}, "run_times": {"this_property": ["r²SCAN single point (36 atoms, 32 k-points, spin-polarised, light settings): 13 s on 16 vCPUs (AMD EPYC).", "r²SCAN single point with exchange couplings (36 atoms, 36 k-points, spin-polarised): 4.3 min on 16 vCPUs (Intel Xeon).", "UppASD, classical Heisenberg Monte Carlo temperature scan with the model's ground state and spin waves (8 spins and 728 couplings per cell, supercells of some thousands of spins): 1.9 min on 2 vCPUs (AMD EPYC).", "Together these used 76 vCPU-minutes."]}}